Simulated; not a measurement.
{"formula": "Ag", "space_group": "P6_3/mmc", "property": "lattice thermal conductivity", "of": {"temperature_K": 300}, "method": {"name": "the phonons' Boltzmann equation with three-phonon, four-phonon and isotope scattering but none by electrons, and wave-like tunnelling between branches, on forces from r²SCAN", "program": "The DFT code, phono3py 4.13 and FourPhonon 1.3, with our own scripts for the force constants", "known_error": "In our test on six metals, against the lattice's part in published calculations that have the electrons' scattering, three came within 15% and three were about 2 to 4 times too high, and four carbides and nitrides that we checked for their high values were 4 to 9 times too high."}, "notes": ["The conductivity is a mean over directions, for the perfect lattice as it is at 0 K, whether or not that survives to this temperature.", "The force constants were fitted to the forces in 76 randomly displaced supercells.", "In r²SCAN the crystal has no gap, or one of under 0.1 eV. Heat that electrons carry, which is most of a good metal's, is left out, and so is their scattering of phonons. In our test, InAs, InSb and black phosphorus, whose calculated gaps are under 0.1 eV, came within 13% of their measured conductivities. Cu, TiC and θ-TaN came within 15% of the lattice's part in published calculations that have that scattering, but W was 4 times as high. Al was about 2 to 3.5 times as high as published even without it. TiN, HfN, TaC and NbC, which were checked for their high values, were 4 to 9 times as high as published lattice parts.", "The strongest bonds set the cubic forces' share, which says little of a loosely held atom.", "The carriers' medians are weighted by the heat that each mode carries, and that of the free path needn't be the product of the other two. These medians follow whichever modes still carry the heat, so more scattering can raise them.", "Branches are counted from the lowest at each wavevector.", "The phonons' mesh has 10,935 wavevectors, and a listed mode's share of the heat is that of all its equivalent wavevectors together. The modes nearest Γ also stand for the longer waves that the mesh misses, so their shares, and those of the lowest frequencies, depend on the mesh. The four-phonon rates are sampled at random, so the lifetime and share of a mode that is scattered mostly that way can be far off.", "Tunnelling between branches is in the conductivity, and is left out of the shares of the heat and of the medians. Tunnelling isn't calculated again for any figure in grains, with one isotope or without four-phonon scattering.", "The grains' walls are taken to scatter every phonon.", "The heat capacity and the diffusivity too are the vibrations' alone.", "The supercells' electrons are smeared by 0.2 eV, which weakens any anomaly that comes from the Fermi surface.", "Wavevectors q are in the reciprocal axes of the conventional cell."], "values": {"conductivity_W_per_m_K": 3.3, "conductivity_by_axis_W_per_m_K": {"a": 3.4, "b": 3.4, "c": 3.1}, "isotopically_pure_conductivity_W_per_m_K": 3.3, "conductivity_in_100_nm_grains_W_per_m_K": 2.9, "lattice_thermal_diffusivity_mm2_per_s": 1.4, "isochoric_heat_capacity_MJ_per_m3_K": 2.34, "heat_carriers": {"median_free_path_nm": 4.9, "median_speed_km_per_s": 1.7, "median_lifetime_ps": 2.4, "percent_of_heat_capacity_that_carries_half_the_heat": 9.0}, "frequency_below_which_heat_is_carried_cm-1": {"50%": 82, "90%": 121}, "percent_of_heat_by_frequency_cm-1": {"0 to 20": 9, "20 to 40": 13, "40 to 60": 12, "60 to 80": 14, "80 to 100": 21, "100 to 120": 20, "120 to 140": 8, "over 140": 2}, "percent_of_heat_by_branch": {"1": 15, "2": 20, "3": 26, "4": 18, "5": 17, "6": 3}, "modes_that_carry_the_most_heat": [{"branch": 3, "at": "q = (1/27, 0, 0)", "equivalent_wavevectors": 6, "frequency_cm-1": 18, "speed_km_per_s": 3.7, "lifetime_ps": 53, "percent_of_heat": 2.6}, {"branch": 3, "at": "q = (1/27, 0, 1/15)", "equivalent_wavevectors": 12, "frequency_cm-1": 24, "speed_km_per_s": 3.6, "lifetime_ps": 30, "percent_of_heat": 2.4}, {"branch": 3, "at": "q = (0, 0, 1/15)", "equivalent_wavevectors": 2, "frequency_cm-1": 19, "speed_km_per_s": 4.0, "lifetime_ps": 83, "percent_of_heat": 1.7}, {"branch": 3, "at": "q = (1/27, 1/27, 1/15)", "equivalent_wavevectors": 12, "frequency_cm-1": 35, "speed_km_per_s": 3.5, "lifetime_ps": 16, "percent_of_heat": 1.0}, {"branch": 2, "at": "q = (1/27, 0, 1/15)", "equivalent_wavevectors": 12, "frequency_cm-1": 14, "speed_km_per_s": 2.0, "lifetime_ps": 35, "percent_of_heat": 0.9}, {"branch": 3, "at": "q = (1/27, 0, 2/15)", "equivalent_wavevectors": 12, "frequency_cm-1": 40, "speed_km_per_s": 3.7, "lifetime_ps": 12, "percent_of_heat": 0.8}, {"branch": 3, "at": "q = (2/27, 1/27, 1/15)", "equivalent_wavevectors": 24, "frequency_cm-1": 49, "speed_km_per_s": 3.3, "lifetime_ps": 7.5, "percent_of_heat": 0.8}, {"branch": 3, "at": "q = (2/27, 0, 1/15)", "equivalent_wavevectors": 12, "frequency_cm-1": 39, "speed_km_per_s": 3.5, "lifetime_ps": 12, "percent_of_heat": 0.8}], "heat_capacity_weighted_anharmonic_linewidth_percent_of_frequency": 3.6, "cubic_forces_at_classical_thermal_displacements_percent_of_harmonic": 26, "four_phonon_percent_of_heat_carrying_phonons_scattering": 21, "tunnelling_percent_of_conductivity": 2}, "measured": ["Measured on Ag (fcc, Fm-3m): thermal conductivity 420 W/(m K) (293 K).", "Measured on Ag (fcc, Fm-3m): thermal conductivity 418 W/(m K) (273 K).", "Measured on Ag (fcc, Fm-3m): thermal conductivity 4.29 W/(cm K) (298 K).", "Measured on Ag (fcc, Fm-3m): thermal conductivity 429 W/(m K) (300 K).", "Measured on Ag (Fm-3m): thermal conductivity 407 W/(m K) (293 K, pure).", "Measured on Ag (Fm-3m): thermal conductivity 429 W/(m K) (bulk).", "Measured on Ag (Fm-3m): thermal conductivity 419 W/(m K) (266 to 373 K).", "Measured on Ag (Fm-3m): thermal conductivity 412 W/(m K) (293 K).", "Measured on Ag (Fm-3m): thermal conductivity 418 W/(m K) (>99% pure)."], "structure": {"cell": {"a": 2.898, "c": 4.764}, "sites": [["Ag", "2c", "1/3", "2/3", 0.25]], "relaxed_in": "r²SCAN", "starting_structure": "a measured one from the Crystallography Open Database"}, "ground_state": {"method": "r²SCAN", "program": "dft", "energy_above_hull_meV_per_atom": 4, "magnetic_order": "none"}, "notes_on_the_results": {"notes": ["The conductivity would be 38% higher without four-phonon scattering, and 10% lower in the relaxation-time approximation.", "Our own correction for the longest sound waves, which phono3py's mesh samples poorly, gives 4% of the conductivity.", "A separate calculation of its harmonic spectrum, by frozen waves, found no imaginary mode at its own wavevectors.", "The remaining notes are on the crystal's structure and ground state.", "r²SCAN puts another form of this element lower, and its energy above the hull is measured from that."]}, "run_times": {"this_property": ["Drawing of randomly displaced supercells: 1 s on 4 vCPUs (AMD EPYC).", "r²SCAN single point, 78 runs: from 9 s (18 atoms, 60 k-points) to 45 s (30 atoms, 80 k-points) on 16 vCPUs (AMD EPYC), summing to 28 min.", "r²SCAN single point, 2 runs (18 atoms, 54 k-points): 30 to 33 s each on 4 vCPUs (AMD EPYC).", "phono3py and FourPhonon, phonon Boltzmann transport with three-phonon scattering and randomly sampled four-phonon processes, after a fit of force constants to given forces (2 atoms, 10,935 three-phonon q-points): 6.8 min on 16 vCPUs (AMD EPYC).", "Together these used 9.3 vCPU-hours."]}}